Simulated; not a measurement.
{"formula": "Li4CaB10O16(OH)4", "space_group": "Pnc2", "property": "point defect", "of": {"defect": "interstitial O"}, "method": {"name": "r²SCAN supercell at one k-point, searched from several starting structures in PBEsol, corrected for its size, and set against HSE06's band edges", "program": "VASP 6.6.1, with our DFT code for the band edges and the permittivity, and pydefect 0.10.1 for the correction"}, "notes": ["Charges from +2 to −2 were calculated, in a supercell of 156 atoms whose images lie 12.1 Å apart. There, at one mean-value k-point, away from Γ, VASP relaxed 16 defect structures with PBEsol, and then, with r²SCAN, the best at each charge that the defect held. A relaxation stops, often at its first step in the second functional, once it is predicted to gain under 4 meV more in the first or 8 meV in the second, and that gain is counted. One that runs out of steps may have up to 50 meV left. The size correction (after Kumagai and Oba) uses a static permittivity of 6.5 to 8.6 by axis.", "Each charge's spin was chosen at a k-point that splits degenerate levels, and in PBEsol unless another came close there, so a higher one may be the true one. Only its likeliest places were calculated, so a lower one may have been missed. Only the nearest neighbours are listed, so longer bonds may be left out.", "The remaining notes are on the crystal's structure and ground state.", "The gap in r²SCAN is typically 20 to 30% too narrow, by our tests."], "caution": "Some of these results are doubtful; see the notes after them.", "structure": {"cell": {"a": 8.284, "b": 8.793, "c": 9.335}, "sites": [["Li", "4c", 0.1767, 0.057, 0], ["Li", "4c", 0.3246, 0.5464, 0.1907], ["Ca", "2a", 0, 0, 0.372], ["H", "4c", 0.3194, 0.1211, 0.3649], ["H", "4c", 0.3147, 0.6475, 0.7686], ["B", "2a", 0, 0, 0.7206], ["B", "2b", 0.5, 0, 0.9676], ["B", "4c", 0.0714, 0.7484, 0.608], ["B", "4c", 0.1821, 0.225, 0.752], ["B", "4c", 0.3165, 0.7231, 0.4516], ["B", "4c", 0.4304, 0.2399, 0.0945], ["O", "4c", 0.0665, 0.1811, 0.1611], ["O", "4c", 0.0976, 0.5976, 0.1191], ["O", "4c", 0.1016, 0.0932, 0.8077], ["O", "4c", 0.1779, 0.6606, 0.5354], ["O", "4c", 0.2193, 0.1753, 0.3747], ["O", "4c", 0.2441, 0.6685, 0.8481], ["O", "4c", 0.3257, 0.1752, 0.6744], ["O", "4c", 0.3944, 0.0925, 0.0641], ["O", "4c", 0.399, 0.5996, 0.3815], ["O", "4c", 0.4277, 0.6935, 0.051]], "relaxed_in": "r²SCAN", "starting_structure": "a calculated one from the Materials Project"}, "values": {"stable_charges": null, "transition_levels": null, "formation_energy_with_fermi_level_at_valence_band_top_eV": null, "formation_energy_with_fermi_level_in_mid_gap_eV": null}, "ground_state": {"method": "r²SCAN", "program": "our DFT code", "energy_above_hull_meV_per_atom": 2, "magnetic_order": "none"}, "notes_on_the_results": {"notes": ["The band edges are HSE06's, by our DFT code, 6.9 eV apart. Aligned by the mean electrostatic potential, HSE06's valence-band top lies 0.86 eV below r²SCAN's, and its conduction-band bottom 0.39 eV above r²SCAN's, whose gap is 5.60 eV with the supercell's settings. Unless it is said below, a deep level stays put while those edges move, so its depth changes by that edge's shift.", "The defect's levels aren't settled, since at a charge of +2 a run didn't finish or didn't settle.", "The study goes on without counting those runs of the defect, so none of the numbers below is settled. As the Fermi level rises through the gap, the defect's charge goes from +1 to 0, then −1, then −2. (+1/0) lies 1.34 eV above the valence-band top and 5.51 eV below the conduction-band bottom. (0/−1) lies 1.96 eV above the valence-band top and 4.89 eV below the conduction-band bottom. (−1/−2) lies 2.92 eV above the valence-band top and 3.94 eV below the conduction-band bottom.", "At a charge of −2, it has 2 H at 1.02 to 1.49 Å and 1 B at 1.49 Å, and one H atom has moved 1.2 Å towards it. At a charge of −1, with one unpaired electron and 90% of the atoms' spin on two O, it has 1 B at 1.48 Å and 2 H at 1.54 to 1.62 Å, and one H atom has moved 1.2 Å towards it. At a charge of 0, it has 1 O at 1.50 Å and 3 H at 1.64 to 1.81 Å. At a charge of +1, with one unpaired electron and 90% of the atoms' spin on two O, it has 1 O at 1.34 Å.", "Formation energy, not settled: 0.81 eV with the Fermi level in mid-gap (1.45 eV at the valence-band top and −6.05 eV at the conduction-band bottom), under the conditions of growth that favour the defect most, with a chemical potential, counted from the element at 0 K, of −1.10 eV for O, in equilibrium with O₂ gas at 1000 K and 1 bar. Under the conditions that favour it least, it costs 0.74 eV more. Where the energy is below zero, the defect would form until it had moved the Fermi level. These energies put the crystal 2 meV per atom above its competing phases of other formulas, which is within the functional's error, so it is taken as level with them, which narrows the chemical potentials' range or fixes them.", "At a charge of −1 the defect can capture an electron from the conduction-band bottom, which frees 3.94 eV. Its luminescence isn't settled, since its levels aren't, so these numbers are only for information. The atoms then move, by 2.7 amu^½ Å in mass-weighted distance, and give 2.04 eV to phonons, so the emission peaks at 1.90 eV. Of that relaxation, 0.50 eV is the correction for the cell's size, mostly for the ions' polarisation beyond it. The motion and its forces are only those within the cell. By the forces that set off that motion, the phonons' mean energy is 135 meV, and so the Huang–Rhys factor is 15. That makes the band 1.24 eV wide at half its height in the cold, and 1.24 eV at 300 K. The two states' parabolas cross 0.44 eV up, which is the classical barrier to capture without light. Any error in HSE06's gap passes into these energies.", "At a charge of +2 at least one starting structure didn't settle, or rearranged the whole cell, and is left out."], "on_the_method": {"known_error": "This sort of defect wasn't checked systematically, but donors' levels deeper than 0.1 eV were 0.4 eV from measured ones on average, and anion vacancies' 0.6 eV; formation energies were 0.5 eV off for Schottky and Frenkel pairs, nearly all in halides, and a like calculation of neutral oxygen vacancies was 0.8 eV off."}}, "run_times": {"this_property": ["Our DFT code, r²SCAN single point (78 atoms, 3×3×3 k-mesh): 28 s on 16 vCPUs (Intel Xeon).", "Our DFT code, HSE06 single point (78 atoms, 8 k-points): 5.0 min on 16 vCPUs (Intel Xeon).", "Our DFT code, r²SCAN single point with band energies (78 atoms, 36 k-points, bands at 4 k-points): 17 s on 16 vCPUs (AMD EPYC).", "Our DFT code, r²SCAN DFPT Γ-point phonons, permittivity and Born charges with their ground state (78 atoms, 3×3×3 k-mesh, further k-points of its own for the field's response): 13 min on 16 vCPUs (Intel Xeon).", "pydefect, finite-size charge corrections, 16 runs: 2 to 4 s each on 4 vCPUs (AMD EPYC), summing to 42 s.", "Its runs, timed or not, include those on the perfect crystal, and any on an element, but not those behind its hull of competing phases."]}}